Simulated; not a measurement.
{"material": "amorphous Sb₄₁Se₅₉", "nominal_atomic_percent": {"Sb": 41.0, "Se": 59.0}, "how_its_cells_were_made": "A learned potential (a NEP) cooled 6 melts of about 100 atoms (starting temperature 1200 K) at 0.7 to 2.1 K/ps, under 0.3 GPa, and another, PET-MAD, annealed them. VASP, in r²SCAN+rVV10 without spin, then relaxed each glass's atoms and volume at 0 K. The melts were cooled under a load, which was chosen to bring six trial glasses near their measured densities. So fast a quench leaves more disorder than a real glass has, and the composition may really crystallise or unmix.", "remarks": ["Some of these results are doubtful; see the notes after them."], "cell": "Number 2 of 5. One cell's values scatter about the glass's.", "atoms_in_the_cell": {"Sb": 42, "Se": 60}, "structure": {"method": "A learned potential's quench, last relaxed in r²SCAN+rVV10 by our DFT code.", "cubic_cell_side_angstrom": 14.685, "positions_angstrom": {"Sb": [[2.31, 5.95, 6.24], [10.95, 6.29, 13.58], [0.59, 9.43, 4.4], [2.31, 6.48, 12.7], [1.32, 2.23, 5.15], [3.05, 2.66, 13.96], [3.33, 13.28, 0.25], [2.55, 4.62, 2.67], [6.91, 13.96, 0.62], [4.39, 0.5, 2.45], [1.2, 13.05, 5.43], [13.8, 13.6, 1.78], [8.42, 3.37, 10.17], [7.78, 5.04, 5.68], [10.29, 0.03, 0.53], [0.3, 10.72, 12.25], [12.08, 4.44, 10.15], [13.44, 14.4, 12.44], [13.52, 3.45, 13.82], [13.22, 1.27, 7.91], [7.43, 10.07, 4.19], [4.46, 1.85, 8.18], [2.49, 9.21, 0.71], [11.45, 9.08, 5.37], [1.34, 3.94, 9.52], [5.33, 8.05, 3.8], [14.43, 10.68, 8.32], [9.7, 7.93, 2.01], [9.83, 13.58, 8.13], [3.52, 10.02, 7.11], [5.36, 9.18, 12.49], [6.05, 4.66, 12.95], [10.41, 3.7, 1.25], [8.14, 11.56, 12.82], [12.92, 9.81, 1.2], [6.88, 7.38, 9.65], [9.79, 9.65, 9.76], [13.16, 6.8, 8.86], [9.85, 1.66, 4.99], [6.11, 13.66, 5.94], [4.38, 13.19, 10.78], [12.22, 5.2, 5.42]], "Se": [[9.78, 5.56, 10.54], [3.68, 4.04, 5.09], [0.21, 0.27, 14.55], [12.34, 13.65, 8.78], [13.51, 5.47, 12.08], [11.06, 10.41, 3.03], [4.67, 7.6, 6.35], [9.83, 13.79, 5.53], [2.76, 10.81, 13.11], [4.35, 14.65, 12.94], [8.94, 8.24, 5.24], [4.35, 7.16, 14.11], [13.86, 0.46, 5.5], [5.87, 11.28, 7.01], [3.28, 5.38, 8.59], [3.87, 3.72, 11.73], [10.94, 2.95, 13.44], [2.25, 7.12, 3.04], [12.21, 8.81, 10.3], [1.71, 12.42, 7.9], [5.44, 11.74, 0.37], [12.42, 12.1, 0.06], [0.68, 8.62, 6.98], [5.93, 0.28, 9.64], [7.41, 2.43, 5.72], [10.25, 11.67, 11.28], [7.69, 7.89, 12.05], [14.2, 2.0, 11.55], [9.83, 11.05, 7.54], [12.76, 7.3, 3.95], [7.47, 9.17, 1.64], [6.41, 11.44, 10.79], [0.05, 4.22, 7.26], [2.93, 10.69, 4.64], [8.55, 1.71, 1.54], [3.83, 0.15, 6.3], [1.22, 9.52, 10.17], [10.61, 8.88, 14.36], [13.79, 11.52, 5.2], [6.31, 4.8, 9.64], [1.85, 0.77, 2.91], [0.54, 13.08, 11.11], [11.1, 6.7, 7.27], [7.67, 2.7, 12.53], [5.36, 12.99, 3.55], [10.98, 2.48, 7.29], [9.91, 4.87, 4.17], [0.13, 3.91, 3.53], [0.81, 10.94, 1.87], [4.44, 8.07, 10.3], [2.11, 1.46, 9.15], [12.54, 5.68, 0.84], [1.5, 4.75, 14.48], [5.22, 3.45, 0.47], [0.58, 8.02, 14.12], [8.06, 14.11, 12.9], [8.77, 5.65, 0.43], [11.97, 0.68, 2.43], [8.94, 12.71, 1.58], [6.57, 5.77, 3.5]]}}, "density": {"method": "The volume that VASP's r²SCAN+rVV10 gave after the learned potential's quench.", "known_error": "It was about 4% under the measured density in 32 chalcogenide glasses and films.", "g_per_cm3": 5.17}, "thermal_conductivity": {"method": "Calculated by the harmonic theory of Allen and Feldman, in r²SCAN+rVV10 without spin, by our plane-wave PAW DFT code. That relaxed the cell's atoms again at its volume, to 0.003 eV/Å, and found its force constants by perturbation theory, at 300 eV and Γ. They were interpolated to 4×4×4 wavevectors, with the long-ranged forces of the Born charges. A mode's diffusivity sums its couplings to the others by the heat flux, and we gave that sum's delta function a Gaussian's standard deviation of 0.31 meV, which is four spacings of the lower half of the modes. The modes have Bose–Einstein statistics, and the structure is frozen at every temperature. Anharmonicity, the long free paths of sound waves, any electrons' heat and a film's interfaces are left out.", "known_error": "It usually reads low, and it failed its check on changes. For about 35 chalcogenide glasses and films at room temperature, it gave a median of about 0.75 of the measured value, and 0.6 to 1.15 for eight in ten. Most bulk selenides read about 0.7, as did Ge₂Sb₂Te₅, the best-measured film, while one laboratory's films and two Te-rich glasses mostly read high. It followed the changes among bulk Ge–Ga–Se glasses, but among like tellurides it did worse than assuming none. Other temperatures are unchecked, and many such glasses soften or crystallise below 600 K.", "at_300_k_w_per_m_k": 0.177, "along_x_y_and_z_at_300_k_w_per_m_k": [0.169, 0.202, 0.158], "by_temperature_w_per_m_k": {"100 K": 0.156, "150 K": 0.168, "200 K": 0.173, "250 K": 0.175, "300 K": 0.177, "400 K": 0.178, "500 K": 0.179, "600 K": 0.179}}, "dielectric_response": {"method": "Perturbation theory in r²SCAN+rVV10 by our DFT code, on one shifted k-point, with the ions' part from the harmonic modes at Γ. One soft mode can dominate that part in a cell.", "known_error": "These weren't checked against measurements, and defect levels in a quenched cell's gap can inflate them. In 99 chalcogenide cells the electronic constant was a median 6% above that of a method in VASP, and the static one 9%.", "electronic_dielectric_constant": 10.4, "static_dielectric_constant": 31.2, "mean_born_charges_e": {"Sb": 3.02, "Se": -2.11}}, "notes_on_the_results": {"remarks": ["1 of the 6 melts showed Bragg peaks at first, and ended amorphous only when cooled again, faster.", "1 of the 6 melts ended with crystallites or stacked layers, and is left out."]}, "run_times": ["r²SCAN+rVV10 relaxation, perturbation theory with a field and Allen–Feldman sums in our DFT code (102 atoms): 3,015 s on 16 vCPUs (AMD EPYC)."]}